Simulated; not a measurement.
{"series": "The Hf–Te system: Hall coefficients", "what_changes": "the structure, and the share of Te where the formulas differ", "about": "These values are gathered from the members' own records, and the series may have further members that aren't given here. A pair of members is compared in the methods that have both. The methods disagree on it if two put it in opposite orders, each by more than any stated margin, and it's otherwise too close to tell if one is within that margin. Signs are counted likewise. A percentage is null where the mean size is within the margin. Agreement between methods doesn't show that they're right.", "quantities": [{"quantity": "the mean weak-field Hall coefficient at 295 K, for equal mean free paths, in 1e-10 m³/C", "methods_and_checks": ["Plane-wave PAW DFT, on perfect crystals at zero pressure, some of which may really be disordered, or stable only at another pressure or temperature. The main method is r²SCAN. Every method takes the main one's 0 K lattice. The transport is semiclassical, and the scattering isn't calculated: all states are assumed to have equal paths. The mean is a third of the Hall tensor's trace, and is negative for electrons. Our Hall coefficients missed their lab check, which was fixed beforehand for equal paths. In 15 nonmagnetic compounds at room temperature, two of them silicides and none an aluminide, the main method's differed from the measured ones by a median 59%, with one sign wrong, and 5 of 14 elements' signs were wrong too. For equal times the compounds' differed by 57%, with no sign wrong. With the phonons' own scattering they differed by 39%, with no sign wrong, in the 14 that gave a value. Most of the measurements are of films or were read off figures, and three doubtful ones were left out. Other studies of three of our worst misses, which we looked for only afterwards, differ from those used by up to tenfold and lie nearer to ours, so these figures may overstate our errors up to twofold."], "members": [{"member": "Hf3Te2 (I4/mmm)", "note": "Dispersion may matter to its structure, and was left out, so any weakly bound layers or chains may lie too far apart. In HSE06 the program warned of a possible lower state, with a gap or unpaired spins, though true metals can get that warning too. None was searched for. In r²SCAN its bands' parts of the mean Hall coefficient for equal paths nearly cancel, so unequal scattering could change even its sign. In r²SCAN its ρλ differs 15-fold between directions, so a polycrystal's Hall coefficient can lie far from this mean.", "r²SCAN": 1.38, "PBEsol": 2.35, "LAK": 3.24, "HSE06": 4.43, "r²SCAN with spin–orbit coupling": 1.42}, {"member": "HfTe2 (P-3m1)", "note": "Dispersion may matter to its structure, and was left out, so any weakly bound layers or chains may lie too far apart. In r²SCAN and LAK its Fermi surface is small, so a slight shift of its bands or slight doping could change these values greatly. It has a gap, or nearly one, in HSE06, so it may be no metal. A hybrid's coarse mesh can open a false gap. Its lattice has imaginary harmonic phonons at 295 K in RPBE, of up to 5.2i meV. Whether the real crystal keeps this structure wasn't calculated. In RPBE the program warned that its phonons hadn't converged with their meshes. The mean Hall coefficient's sign depends on the scattering: r²SCAN's for equal paths is the opposite of that for equal times and the phonons' own scattering in r²SCAN and PBEsol, and so may be wrong. In r²SCAN its ρλ differs 5.5-fold between directions, so a polycrystal's Hall coefficient can lie far from this mean. There's no value in HSE06.", "r²SCAN": -187.0, "PBEsol": -69.3, "LAK": -238.0, "r²SCAN with spin–orbit coupling": -97.7}, {"member": "HfTe3 (P2_1/m)", "note": "Dispersion may matter to its structure, and was left out, so any weakly bound layers or chains may lie too far apart. In r²SCAN its ρλ differs 28-fold between directions, so a polycrystal's Hall coefficient can lie far from this mean. In r²SCAN, PBEsol, LAK, HSE06 and r²SCAN with spin–orbit coupling it conducts so poorly in some direction that the Hall components with the current or the Hall voltage along it, and so their mean, may be numerically unsure.", "r²SCAN": -14.6, "PBEsol": -9.97, "LAK": -17.2, "HSE06": -27.3, "r²SCAN with spin–orbit coupling": -0.354}], "agreement": {"margin": 0.05, "all methods": {"on_each_member's_sign": {"agree": 3, "disagree": 0}, "on_each_pair's_order": {"agree": 3, "disagree": 0}}, "PBEsol against r²SCAN": {"on_each_member's_sign": {"agree": 3, "disagree": 0}, "on_each_pair's_order": {"agree": 3, "disagree": 0}, "mean_difference": 41.1, "mean_absolute_difference_as_percent_of_the_mean_size": 60.7, "mean_absolute_difference_in_changes_between_members_as_percent_of_their_mean_size": 62.0}, "LAK against r²SCAN": {"on_each_member's_sign": {"agree": 3, "disagree": 0}, "on_each_pair's_order": {"agree": 3, "disagree": 0}, "mean_difference": -17.2, "mean_absolute_difference_as_percent_of_the_mean_size": 27.3, "mean_absolute_difference_in_changes_between_members_as_percent_of_their_mean_size": 28.1}, "r²SCAN with spin–orbit coupling against r²SCAN": {"on_each_member's_sign": {"agree": 3, "disagree": 0}, "on_each_pair's_order": {"agree": 3, "disagree": 0}, "mean_difference": 34.5, "mean_absolute_difference_as_percent_of_the_mean_size": 51.0, "mean_absolute_difference_in_changes_between_members_as_percent_of_their_mean_size": 47.4}, "HSE06 against r²SCAN": {"on_each_member's_sign": {"agree": 2, "disagree": 0}, "on_each_pair's_order": {"agree": 1, "disagree": 0}, "mean_difference": -4.83, "mean_absolute_difference_as_percent_of_the_mean_size": 98.6, "mean_absolute_difference_in_changes_between_members_as_percent_of_their_mean_size": 98.6}}}, {"quantity": "the mean weak-field Hall coefficient at 295 K, for equal relaxation times, in 1e-10 m³/C", "methods_and_checks": ["Plane-wave PAW DFT, on perfect crystals at zero pressure, some of which may really be disordered, or stable only at another pressure or temperature. The main method is r²SCAN. Every method takes the main one's 0 K lattice. The transport is semiclassical, and the scattering isn't calculated: all states are assumed to have equal times. The mean is a third of the Hall tensor's trace, and is negative for electrons. Our Hall coefficients missed their lab check, which was fixed beforehand for equal paths. In 15 nonmagnetic compounds at room temperature, two of them silicides and none an aluminide, the main method's differed from the measured ones by a median 59%, with one sign wrong, and 5 of 14 elements' signs were wrong too. For equal times the compounds' differed by 57%, with no sign wrong. With the phonons' own scattering they differed by 39%, with no sign wrong, in the 14 that gave a value. Most of the measurements are of films or were read off figures, and three doubtful ones were left out. Other studies of three of our worst misses, which we looked for only afterwards, differ from those used by up to tenfold and lie nearer to ours, so these figures may overstate our errors up to twofold."], "members": [{"member": "Hf3Te2 (I4/mmm)", "note": "Dispersion may matter to its structure, and was left out, so any weakly bound layers or chains may lie too far apart. In HSE06 the program warned of a possible lower state, with a gap or unpaired spins, though true metals can get that warning too. None was searched for. In r²SCAN its bands' parts of the mean Hall coefficient for equal paths nearly cancel, so unequal scattering could change even its sign. In r²SCAN its ρλ differs 15-fold between directions, so a polycrystal's Hall coefficient can lie far from this mean.", "r²SCAN": 2.86, "PBEsol": 3.29, "LAK": 4.21, "HSE06": 4.49, "r²SCAN with spin–orbit coupling": 2.74}, {"member": "HfTe2 (P-3m1)", "note": "Dispersion may matter to its structure, and was left out, so any weakly bound layers or chains may lie too far apart. In r²SCAN and LAK its Fermi surface is small, so a slight shift of its bands or slight doping could change these values greatly. It has a gap, or nearly one, in HSE06, so it may be no metal. A hybrid's coarse mesh can open a false gap. Its lattice has imaginary harmonic phonons at 295 K in RPBE, of up to 5.2i meV. Whether the real crystal keeps this structure wasn't calculated. In RPBE the program warned that its phonons hadn't converged with their meshes. The mean Hall coefficient's sign depends on the scattering: r²SCAN's for equal paths is the opposite of that for equal times and the phonons' own scattering in r²SCAN and PBEsol, and so may be wrong. In r²SCAN its ρλ differs 5.5-fold between directions, so a polycrystal's Hall coefficient can lie far from this mean. There's no value in HSE06.", "r²SCAN": 123.0, "PBEsol": -5.47, "LAK": 238.0, "r²SCAN with spin–orbit coupling": 3.78}, {"member": "HfTe3 (P2_1/m)", "note": "Dispersion may matter to its structure, and was left out, so any weakly bound layers or chains may lie too far apart. In r²SCAN its ρλ differs 28-fold between directions, so a polycrystal's Hall coefficient can lie far from this mean. In r²SCAN, PBEsol, LAK, HSE06 and r²SCAN with spin–orbit coupling it conducts so poorly in some direction that the Hall components with the current or the Hall voltage along it, and so their mean, may be numerically unsure.", "r²SCAN": -8.35, "PBEsol": -6.58, "LAK": -9.67, "HSE06": -15.6, "r²SCAN with spin–orbit coupling": 1.78}], "agreement": {"margin": 0.05, "all methods": {"on_each_member's_sign": {"agree": 1, "disagree": 2}, "on_each_pair's_order": {"agree": 2, "disagree": 1}}, "PBEsol against r²SCAN": {"on_each_member's_sign": {"agree": 2, "disagree": 1}, "on_each_pair's_order": {"agree": 2, "disagree": 1}, "mean_difference": -42.1, "mean_absolute_difference_as_percent_of_the_mean_size": 97.4, "mean_absolute_difference_in_changes_between_members_as_percent_of_their_mean_size": 99.2}, "LAK against r²SCAN": {"on_each_member's_sign": {"agree": 3, "disagree": 0}, "on_each_pair's_order": {"agree": 3, "disagree": 0}, "mean_difference": 38.3, "mean_absolute_difference_as_percent_of_the_mean_size": 87.7, "mean_absolute_difference_in_changes_between_members_as_percent_of_their_mean_size": 88.6}, "r²SCAN with spin–orbit coupling against r²SCAN": {"on_each_member's_sign": {"agree": 2, "disagree": 1}, "on_each_pair's_order": {"agree": 3, "disagree": 0}, "mean_difference": -36.4, "mean_absolute_difference_as_percent_of_the_mean_size": 96.5, "mean_absolute_difference_in_changes_between_members_as_percent_of_their_mean_size": 98.5}, "HSE06 against r²SCAN": {"on_each_member's_sign": {"agree": 2, "disagree": 0}, "on_each_pair's_order": {"agree": 1, "disagree": 0}, "mean_difference": -2.81, "mean_absolute_difference_as_percent_of_the_mean_size": 79.2, "mean_absolute_difference_in_changes_between_members_as_percent_of_their_mean_size": 79.2}}}, {"quantity": "the transverse magnetoresistance at 295 K, in 10 T and for a path of 10 nm, in %", "methods_and_checks": ["Plane-wave PAW DFT, on perfect crystals at zero pressure, some of which may really be disordered, or stable only at another pressure or temperature. The main method is r²SCAN. Every method takes the main one's 0 K lattice. The transport is semiclassical, and the scattering isn't calculated: all states are assumed to have equal paths. It's a mean over three axes at right angles, and has no lab check."], "members": [{"member": "Hf3Te2 (I4/mmm)", "note": "Dispersion may matter to its structure, and was left out, so any weakly bound layers or chains may lie too far apart. In HSE06 the program warned of a possible lower state, with a gap or unpaired spins, though true metals can get that warning too. None was searched for.", "r²SCAN": 1.1, "PBEsol": 1.1, "LAK": 0.96, "HSE06": 0.96, "r²SCAN with spin–orbit coupling": 1.0}, {"member": "HfTe2 (P-3m1)", "note": "Dispersion may matter to its structure, and was left out, so any weakly bound layers or chains may lie too far apart. In r²SCAN and LAK its Fermi surface is small, so a slight shift of its bands or slight doping could change these values greatly. It has a gap, or nearly one, in HSE06, so it may be no metal. A hybrid's coarse mesh can open a false gap. Its lattice has imaginary harmonic phonons at 295 K in RPBE, of up to 5.2i meV. Whether the real crystal keeps this structure wasn't calculated. In RPBE the program warned that its phonons hadn't converged with their meshes. There's no value in HSE06.", "r²SCAN": 5.6, "PBEsol": 2.0, "LAK": 6.9, "r²SCAN with spin–orbit coupling": 2.4}, {"member": "HfTe3 (P2_1/m)", "note": "Dispersion may matter to its structure, and was left out, so any weakly bound layers or chains may lie too far apart.", "r²SCAN": 1.7, "PBEsol": 1.7, "LAK": 1.7, "HSE06": 2.5, "r²SCAN with spin–orbit coupling": 1.3}], "agreement": {"margin": 0.01, "all methods": {"on_each_member's_sign": {"agree": 3, "disagree": 0}, "on_each_pair's_order": {"agree": 3, "disagree": 0}}, "PBEsol against r²SCAN": {"on_each_member's_sign": {"agree": 3, "disagree": 0}, "on_each_pair's_order": {"agree": 3, "disagree": 0}, "mean_difference": -1.2, "mean_absolute_difference_as_percent_of_the_mean_size": 42.9, "mean_absolute_difference_in_changes_between_members_as_percent_of_their_mean_size": 80.0}, "LAK against r²SCAN": {"on_each_member's_sign": {"agree": 3, "disagree": 0}, "on_each_pair's_order": {"agree": 3, "disagree": 0}, "mean_difference": 0.387, "mean_absolute_difference_as_percent_of_the_mean_size": 17.1, "mean_absolute_difference_in_changes_between_members_as_percent_of_their_mean_size": 32.0}, "r²SCAN with spin–orbit coupling against r²SCAN": {"on_each_member's_sign": {"agree": 3, "disagree": 0}, "on_each_pair's_order": {"agree": 3, "disagree": 0}, "mean_difference": -1.23, "mean_absolute_difference_as_percent_of_the_mean_size": 44.0, "mean_absolute_difference_in_changes_between_members_as_percent_of_their_mean_size": 68.9}, "HSE06 against r²SCAN": {"on_each_member's_sign": {"agree": 2, "disagree": 0}, "on_each_pair's_order": {"agree": 1, "disagree": 0}, "mean_difference": 0.33, "mean_absolute_difference_as_percent_of_the_mean_size": 33.6, "mean_absolute_difference_in_changes_between_members_as_percent_of_their_mean_size": 156.7}}}]}